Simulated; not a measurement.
{"formula": "Y2NiAu3Al4", "space_group": "P-4m2", "property": "orbital make-up of the electronic states", "method": {"name": "r²SCAN, with Löwdin's projections of the states", "program": "our DFT code", "known_error": "In our tests on 61 crystals, our DFT code and VASP agreed within 0.05 eV on a centre and 1 point on a share nine times in ten, but another choice of orbitals often changes a share by 10 to 60% of itself, and typically moves a centre by 0.1 eV, or by 0.3 for an early metal's d and 0.7 for a metal's p."}, "notes": ["Our DFT code projects the states on free atoms' orbitals, made orthogonal by Löwdin's method, and our own script averages over energy, so counts and shares are approximate.", "A shell's centre is the mean energy of the middle 80% of its filled states, over all its element's atoms, and its marks are the means around their 10% and 90% points. Its count includes its share of the bonds, so a formally empty shell has one too.", "Energies are from the Fermi level, and states are counted down to −12 eV, or −17 for Y 4d and Al 3p. A shell may have gaps between its marks, so its centre is a mean and needn't be a level. Weight in a distant band can pull a mark far out, and the centre too.", "Densities of states are of both spins, and are converged to about 5%, except beside narrow peaks and in dips. Those at the Fermi level are averaged over about 0.1 eV, so beside a steep edge they take in its tail.", "The rest of the states lies in shells that aren't named, such as most elements' outer s, or in no orbital, as between the atoms. Most metals' empty p shells aren't projected on, so their neighbours' counts and shares take in part of that weight.", "The d shell of Y is wide enough to take in part of the neighbours' states, so its weight in the filled states and at the Fermi level can be too high.", "These states are calculated without spin–orbit coupling, which would split Au 5d."], "values": {"filled_shells": {"Y 4d": {"electrons_per_atom": 2.1, "centre_eV": -2.32, "lower_mark_eV": -6.6, "upper_mark_eV": -0.3}, "Ni 3d": {"electrons_per_atom": 8.9, "centre_eV": -1.72, "lower_mark_eV": -2.5, "upper_mark_eV": -0.7}, "Au 5d": {"electrons_per_atom": 9.5, "centre_eV": -5.8, "lower_mark_eV": -6.7, "upper_mark_eV": -4.5}, "Al 3p": {"electrons_per_atom": 2.5, "centre_eV": -3.26, "lower_mark_eV": -7.2, "upper_mark_eV": -0.5}}, "states_at_the_fermi_level_per_eV_per_atom": 0.48, "mean_states_per_eV_per_atom_in_ranges_from_the_fermi_level": {"−1.5 to 0 eV": 0.61, "−0.3 to 0 eV": 0.5, "0 to 0.3 eV": 0.48, "0 to 1.5 eV": 0.37}, "shares_at_the_fermi_level_percent": {"Y 4d": 35, "Al 3p": 32, "Ni 3d": 14, "Au 5d": 6, "the rest": 12}, "states_at_the_fermi_level_per_eV_per_atom_of_its_element": {"Y 4d": 0.84, "Ni 3d": 0.7, "Au 5d": 0.096, "Al 3p": 0.39}}, "structure": {"cell": {"a": 4.222, "c": 10.488}, "sites": [["Y", "2g", 0, 0.5, 0.2415], ["Ni", "1a", 0, 0, 0], ["Au", "1b", 0.5, 0.5, 0], ["Au", "2g", 0, 0.5, 0.6401], ["Al", "1c", 0.5, 0.5, 0.5], ["Al", "1d", 0, 0, 0.5], ["Al", "2g", 0, 0.5, 0.8774]], "relaxed_in": "r²SCAN", "starting_structure": "a calculated one from the Alexandria database"}, "ground_state": {"method": "r²SCAN", "program": "our DFT code", "energy_above_hull_meV_per_atom": 60, "magnetic_order": "none"}, "notes_on_the_results": {"notes": ["Within 1.5 eV of the Fermi level the density of states, per eV and atom and averaged over about 0.1 eV, is highest (0.90) at the lower end of that range. Within 1.5 eV of the Fermi level it is lowest (0.27) at the upper end of that range."]}, "run_times": {"this_property": ["Our DFT code, r²SCAN single point with density of states (10 atoms, 324 k-points, 1,792-point k-mesh for the density of states): 30 s on 16 vCPUs (AMD EPYC)."]}}